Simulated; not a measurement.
{"formula": "Lu3Pd5", "space_group": "Cmcm", "property": "relaxed structure and formation energy", "method": {"name": "r²SCAN", "program": "dft", "known_error": "On alloys and other crystals with few anions or none in our tests, it missed measured formation enthalpies by 0.05 eV per atom and volumes by 1.5% on average. Its competing phases and elements may have used any of our builds. Put on one zero, their energies agreed within 0.13 meV per atom in nine of ten, but about one magnetic run in fifty ended in another state."}, "notes": ["A learned potential took the relaxation's first steps, and DFT finished it. No distortion of lower symmetry was looked for, except any that an order of spins or orbitals brings, so the crystal may be unstable against one.", "The hull is built from a list of measured and predicted phases of these elements, in the same method. Most of those were relaxed by a learned potential and then loosely by DFT, which in a few left the potential's cell as it was.", "In our tests the cohesive energies of 22 transition metals missed by 0.4 eV per atom on average, and a compound carries its elements' errors in proportion.", "The states at the Fermi level are averaged over about 0.1 eV.", "A label such as Lu1 counts that element's sites, in the structure's order.", "The formation energy is relative to hcp Lu (ferromagnetic in r²SCAN, unlike the real metal; the moments lower that metal by about 25 meV per Lu atom) and fcc Pd (ferromagnetic in r²SCAN, unlike the real metal; the moments lower that metal by about 10 meV per Pd atom)."], "values": {"formation_energy_eV_per_atom": -0.972, "energy_above_hull_meV_per_atom": 0, "cohesive_energy_eV_per_atom": 5.16, "band_gap_eV": 0.0, "states_at_fermi_level_per_eV_per_atom": 0.31, "unenhanced_sommerfeld_coefficient_mJ_per_K2_per_mol_of_atoms": 0.74, "density_g_per_cm3": 11.85, "volume_Å3_per_atom": 18.52, "magnetic_order": "none", "dimensions_of_bonding": 3, "is_polar": false, "nearest_neighbours_Å": {"Lu–Pd": 2.74, "Pd–Pd": 2.77}, "neighbours": {"Lu1": "9 Pd at 2.74 to 3.10 Å and 4 Lu at 3.63 Å", "Lu2": "10 Pd at 2.86 to 3.03 Å and 5 Lu (2 at 3.60, 2 at 3.63 and 1 at 3.70 Å)", "Pd1": "6 Pd (2 at 2.77, 2 at 2.87 and 2 at 2.97 Å) and 5 Lu (1 at 2.79 and 4 at 2.98 Å)", "Pd2": "6 Lu at 2.80 to 3.02 Å and 4 Pd (2 at 2.82, 1 at 2.83 and 1 at 2.87 Å)", "Pd3": "6 Lu at 2.74 to 3.10 Å and 4 Pd (1 at 2.77, 2 at 2.82 and 1 at 2.97 Å)"}, "lowest_mixture_of_other_formulas": [{"formula": "Lu3Pd4", "space_group": "R-3", "share_of_atoms": 0.7, "formation_energy_eV_per_atom": -0.968, "structure_is_from": "the Materials Project"}, {"formula": "LuPd3", "space_group": "Pm-3m", "share_of_atoms": 0.3, "formation_energy_eV_per_atom": -0.918, "structure_is_from": "the Materials Project"}], "energy_above_that_mixture_meV_per_atom": -19}, "structure": {"cell": {"a": 9.029, "b": 7.015, "c": 9.357}, "sites": [["Lu", "4c", 0, 0.1084, 0.25], ["Lu", "8e", 0.2951, 0, 0], ["Pd", "4c", 0, 0.5055, 0.25], ["Pd", "8f", 0, 0.1935, 0.5423], ["Pd", "8g", 0.2247, 0.7739, 0.25]], "relaxed_in": "r²SCAN", "before_relaxation": {"source": "a calculated one from the Open Quantum Materials Database", "space_group": "Cmcm", "cell": {"a": 9.042, "b": 7.03, "c": 9.391}, "sites": [["Lu", "4c", 0, 0.1078, 0.25], ["Lu", "8e", 0.2953, 0, 0], ["Pd", "4c", 0, 0.5061, 0.25], ["Pd", "8f", 0, 0.1937, 0.5416], ["Pd", "8g", 0.2263, 0.7767, 0.25]]}}, "notes_on_the_results": {"notes": ["Another structure of this formula, one built by analogy with a form of Ce₃Pd₅, in space group P-62m, lies 58 meV per atom above the crystal.", "The relaxed crystal is itself among the listed phases, one from OQMD.", "No lower state came from starting with parallel spins."]}, "run_times": {"relaxation_and_ground_state": ["r²SCAN single point, 2 runs (16 atoms): 16 s (108 k-points, light settings) and 21 s (32 k-points, spin-polarised) on 4 vCPUs (AMD EPYC).", "r²SCAN single point, 3 runs (16 atoms): from 13 s (108 k-points, spin-polarised, light settings) to 16 s (294 k-points) on 16 vCPUs (AMD EPYC), summing to 44 s.", "r²SCAN relaxation (16 atoms, 144 k-points, 4 steps): 21 s on 16 vCPUs (AMD EPYC).", "r²SCAN single point with band energies (16 atoms, 144 k-points, bands at 140 k-points): 27 s on 16 vCPUs (AMD EPYC).", "Together these used 27 vCPU-minutes."]}}